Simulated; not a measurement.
{"subject": "Segregation of P to the coincidence interface of Ru(0001) with two sheets of graphene", "series": ["Guests at the coincidence interface of Ru(0001) with two sheets of graphene, in which the guest changes", "P at the interfaces of Ru (hcp), in which the other material or the faces that meet changes"], "method": "Plane-wave PAW r²SCAN+rVV10, at a cutoff of 450 eV, with no spin–orbit coupling, zero-point energy or entropy. The periodic cell has 155 sites and one guest for every 0.82 nm² of the interface, 9.7 Å from its images. Its size is fixed, and its second interface, whose atoms are held, is 15.4 Å away across the Ru. The learned potential PET-MAD proposed forms at the interface from 68 starts. r²SCAN+rVV10 relaxed 7 of those forms, mostly the likeliest to be lowest. The perfect crystal, in a cell of 96 sites, was searched likewise. The starts had the guest both on sites and in holes, and an atom that it replaces goes to the perfect crystal. A guest beside a vacancy wasn't tried, and a large one may lie lower there. Nor was it tried on the sites of the C or inside that, where it may lie lower. Relaxations ran to 0.015 eV/Å, looser than the program's default, on 6 k-points with a Gaussian smearing of 0.25 eV. Each energy is a single point on 31 k-points, at a smearing of 0.15 eV, with a search for lower electronic states, extrapolated to no smearing. In those the program solves a few k-points and interpolates to the rest, which isn't its default, and the search's trials take a coarser mesh. The other cells' meshes are about as dense. The other methods are such single points on r²SCAN+rVV10's lowest structures, scaled to their own volume of Ru: rev-vdW-DF2 (390 eV, lengths × 1.0054) and RPBE+D4 (390 eV, lengths × 1.0022). Neighbours are an element's atoms up to 1.25 times as far as its nearest. A segregation energy is a form's energy less that of the guest's lowest form in the perfect crystal, so a negative one means that the interface binds it. Whether the guest would dissolve or precipitate isn't tested.", "known_errors": "In our tests on 6 cases at interfaces, twice the area moved the lowest segregation energy by 0.04 eV on average (8% of the mean size, and at most 0.11 eV), and the change in the work of separation by 0.07 eV on average (8% of the mean size, and at most 0.18 eV). Harder searches on other potentials found a form over 0.05 eV lower, in the bulk or at the interface, in none of 20 random cases, and on the faces in 4 of 20. None of those tests had a compound wire or SiO2. ", "lab_check": "Too few measurements could be compared to pass or fail our segregation energies at interfaces. Against the only one, a loosely measured enthalpy at Al's interface with Al₂O₃, r²SCAN bound the guest too weakly, by 57% of the measured size.", "clean_interface": {"method": "r²SCAN+rVV10", "surface_cells_of_wire_and_partner": [13, 16], "angle_between_their_shortest_lattice_vectors_deg": 13.9, "wire_strain_percent": 0, "partner_principal_strains_percent": [-1.0, -1.0], "wire_thickness_A": 15.4, "partner_thickness_A": 6.3, "wire_atoms_in_a_full_layer": 13, "wire_atoms_added_at_the_interface": 0, "wires_outer_layers": [{"atoms": 13, "spacing_from_the_partners_first_layer_A": 2.46}], "pairs_across_the_interface": {"Ru-C": {"shortest_A": 2.22, "within_2.66_A": {"pairs_per_nm2": 19.5, "mean_A": 2.38}}}, "work_of_separation_J_m2": 0.72, "work_of_parting_one_layer_within_the_wire_J_m2": 6.76, "found_by": "learned potentials' searches over translations and the number of the wire's atoms, with the lowest forms relaxed in r²SCAN+rVV10. The orientation and termination were chosen, and the interface was kept sharp."}, "doubts": ["Some of these results are doubtful; see the notes after them."], "in_the_perfect_crystal": [{"form": "in place of Ru", "r²SCAN+rVV10": {"site_without_the_guest": {"neighbours": "12 Ru at a mean 2.66 Å", "Voronoi_volume_A3": 13.4}, "guest_to_neighbours_A": {"Ru": [2.62, 2.62, 2.62, 2.62, 2.63, 2.63, 2.71, 2.71, 2.71, 2.71, 2.71, 2.71]}, "guest_Voronoi_volume_A3": 13.4, "largest_move_of_the_host_A": 0.02, "guest_Bader_charge_e": -0.36, "guest_Hirshfeld_moment_muB": 0.0}, "rev-vdW-DF2": {"guest_Hirshfeld_moment_muB": 0.0}, "RPBE+D4": {"guest_Hirshfeld_moment_muB": 0.0}}], "at_the_interface": [{"form": "in place of Ru, 1.3 Å from the plane (the roomiest site)", "such_places_per_nm2": 3.66, "r²SCAN+rVV10": {"site_without_the_guest": {"neighbours": "9 Ru at a mean 2.64 Å and 8 C at a mean 3.23 Å", "Voronoi_volume_A3": 14.4}, "guest_to_neighbours_A": {"Ru": [2.41, 2.41, 2.44, 2.65, 2.66, 2.72, 2.72, 2.72, 2.75], "C": [3.24, 3.26, 3.37, 3.38, 3.52, 3.52, 3.73, 3.77, 3.9, 3.97]}, "guest_Voronoi_volume_A3": 14.5, "largest_move_of_the_host_A": 0.17, "guest_Bader_charge_e": -0.34, "guest_Hirshfeld_moment_muB": 0.0, "segregation_energy_eV": -1.89}, "rev-vdW-DF2": {"guest_Hirshfeld_moment_muB": 0.0}, "RPBE+D4": {"guest_Hirshfeld_moment_muB": 0.0}}, {"form": "in place of Ru, 1.2 Å from the plane", "such_places_per_nm2": 3.66, "r²SCAN+rVV10": {"site_without_the_guest": {"neighbours": "3 C at a mean 2.65 Å and 9 Ru at a mean 2.66 Å", "Voronoi_volume_A3": 13.5}, "guest_to_neighbours_A": {"Ru": [2.4, 2.42, 2.42, 2.66, 2.67, 2.71, 2.72, 2.73, 2.74], "C": [3.19, 3.22, 3.35, 3.37, 3.53, 3.55, 3.65, 3.74, 3.9, 3.96]}, "guest_Voronoi_volume_A3": 14.4, "largest_move_of_the_host_A": 0.58, "guest_Bader_charge_e": -0.34, "guest_Hirshfeld_moment_muB": 0.0, "segregation_energy_eV": -1.76}}, {"form": "in place of Ru, 1.3 Å from the plane (the tightest site)", "such_places_per_nm2": 1.22, "r²SCAN+rVV10": {"site_without_the_guest": {"neighbours": "4 C at a mean 2.60 Å and 9 Ru at a mean 2.65 Å", "Voronoi_volume_A3": 12.8}, "guest_to_neighbours_A": {"Ru": [2.38, 2.38, 2.38, 2.67, 2.67, 2.67, 2.74, 2.75, 2.75], "C": [2.91, 3.2, 3.2, 3.21]}, "guest_Voronoi_volume_A3": 13.8, "largest_move_of_the_host_A": 0.41, "guest_Bader_charge_e": -0.32, "guest_Hirshfeld_moment_muB": 0.0, "segregation_energy_eV": -1.35}}, {"form": "in place of Ru, 3.3 Å from the plane", "such_places_per_nm2": 1.22, "r²SCAN+rVV10": {"site_without_the_guest": {"neighbours": "12 Ru at a mean 2.65 Å", "Voronoi_volume_A3": 13.2}, "guest_to_neighbours_A": {"Ru": [2.42, 2.42, 2.42, 2.71, 2.72, 2.72, 2.72, 2.72, 2.72, 2.75, 2.75, 2.75]}, "guest_Voronoi_volume_A3": 13.0, "largest_move_of_the_host_A": 0.03, "guest_Bader_charge_e": -0.24, "guest_Hirshfeld_moment_muB": 0.0, "segregation_energy_eV": -0.2}}, {"form": "near a site of Ru, whose atom it has pushed into a hole, 1.7 Å from the plane", "such_places_per_nm2": 3.66, "r²SCAN+rVV10": {"site_without_the_guest": {"neighbours": "9 Ru at a mean 2.64 Å and 8 C at a mean 3.23 Å", "Voronoi_volume_A3": 14.4}, "guest_to_the_pushed_atom_A": 2.14, "guest_off_that_site_A": 0.71, "guest_to_neighbours_A": {"Ru": [2.14, 2.23, 2.23, 2.34, 2.36, 2.67]}, "guest_Voronoi_volume_A3": 11.9, "largest_move_of_the_host_but_for_the_pushed_atom_A": 0.36, "guest_Bader_charge_e": -0.07, "guest_Hirshfeld_moment_muB": 0.0, "segregation_energy_eV": 0.02}}], "lowest_form": {"segregation_energy_eV": {"r²SCAN+rVV10": -1.89, "rev-vdW-DF2": -1.8, "RPBE+D4": -1.71}, "agreement": "The methods agree on the sign. In r²SCAN+rVV10, rev-vdW-DF2 and RPBE+D4 the interface binds the guest. They span 0.18 eV, or 10% of the largest."}, "cohesion": {"method": "The cell is parted between its two materials by 13 Å of vacuum, with a dipole correction, and relaxed. The change in the work of separation is the guest's energy on the faces less that in its lowest form at the interface (Rice and Wang's measure), so a positive one strengthens it and a negative one embrittles it. This is ideal brittle parting, with no plasticity, and it matters only as far as the guest gathers there. r²SCAN+rVV10 relaxed 6 of the potential's forms on the faces. The two materials stay joined at the cell's second interface.", "lab_check": "This sort missed its lab check, of the sign of a guest's effect on adhesion. With the guest in the lowest form that counted on either face, r²SCAN (in some cases r²SCAN+rVV10) had the right sign in 12 of 13 cases where it lowers a measured adhesion, and in 6 of 11 where it raises one (3 of 11 before we found values on oxides' faces unsound, and stopped counting them). With the guest kept on the wire's face those were 9 of 13 and 9 of 11. Most of the measurements are loose, and a bare face can be far more reactive than a real one.", "with_the_guest_on_the_face_of_the_wire": {"form": "added, 1.6 Å beyond the outermost plane of the face of Ru", "r²SCAN+rVV10": {"guest_to_neighbours_A": {"Ru": [2.29, 2.29, 2.29]}, "largest_move_of_the_host_A": 0.13, "guest_Bader_charge_e": -0.18, "guest_Hirshfeld_moment_muB": 0.0, "change_in_work_function_eV": 0.06, "segregation_energy_eV": -2.59}, "rev-vdW-DF2": {"guest_Hirshfeld_moment_muB": 0.0}, "RPBE+D4": {"guest_Hirshfeld_moment_muB": 0.0}, "change_in_work_of_separation_eV_per_guest": {"r²SCAN+rVV10": -0.7, "rev-vdW-DF2": -0.66, "RPBE+D4": -0.22}, "at_this_coverage": {"r²SCAN+rVV10": {"J_m2": -0.14, "percent_of_the_clean_work": -19.0}}, "agreement": "The methods agree on the sign. In r²SCAN+rVV10, rev-vdW-DF2 and RPBE+D4 it lowers the work of separation of the interface. They span 0.48 eV, or 69% of the largest."}, "with_the_guest_on_the_face_of_the_other_material": {"form": "added, 3.4 Å beyond the outermost plane of the face of C", "r²SCAN+rVV10": {"guest_to_neighbours_A": {"C": [3.6, 3.62, 3.63, 3.67, 3.67, 3.7, 4.3, 4.32, 4.35, 4.42, 4.43, 4.47]}, "largest_move_of_the_host_A": 0.08, "guest_Bader_charge_e": 0.01, "guest_Hirshfeld_moment_muB": 2.88, "change_in_work_function_eV": 0.1, "segregation_energy_eV": 3.04}, "rev-vdW-DF2": {"guest_Hirshfeld_moment_muB": 2.87}, "RPBE+D4": {"guest_Hirshfeld_moment_muB": 2.88}, "change_in_work_of_separation_eV_per_guest": {"r²SCAN+rVV10": 4.94, "rev-vdW-DF2": 4.88, "RPBE+D4": 5.55}, "at_this_coverage": {"r²SCAN+rVV10": {"J_m2": 0.97, "percent_of_the_clean_work": 134.3}}, "agreement": "The methods agree on the sign. In r²SCAN+rVV10, rev-vdW-DF2 and RPBE+D4 it raises the work of this parting, which isn't the easiest. They span 0.67 eV, or 12% of the largest."}}, "structure": {"about": "The lowest form at the interface, relaxed in r²SCAN+rVV10, in Å, from the guest outwards. The interface is normal to z.", "cell": [[9.439, 2.335, 0.0], [-6.742, 7.006, 0.0], [-5.394, 1.557, 21.679]], "atoms": "P 0.00 0.00 0.00; Ru 1.37 0.74 -1.84; Ru -1.37 0.74 -1.84; Ru -0.01 -1.61 -1.83; Ru 1.35 2.27 0.24; Ru -1.35 2.29 0.24; Ru 2.70 -0.07 0.28; Ru 1.31 -2.37 0.28; Ru -2.71 -0.04 0.26; Ru -1.36 -2.38 0.28; C -0.75 -0.88 3.03; C 0.59 -1.26 2.95; C -1.10 0.48 3.15; C 1.59 -0.28 2.97; C 1.26 1.07 3.10; C -0.09 1.46 3.21; Ru 0.00 3.07 -1.79; Ru 2.69 -1.60 -1.79; Ru -2.69 -1.60 -1.80; C -1.75 -1.83 2.73; C 0.92 -2.59 2.58; C -2.43 0.87 2.92; Ru 0.00 -0.04 -3.93; C 2.92 -0.66 2.61; C -0.43 2.82 3.05; C 2.25 2.05 2.87; C -3.11 -1.45 2.62; C -1.43 -3.19 2.55; C -3.43 -0.09 2.64; C -0.09 -3.59 2.51; Ru 2.69 3.06 -1.81; Ru -2.69 3.07 -1.81; Ru 4.03 0.74 -1.81; Ru -4.05 0.74 -1.80; C 2.27 -3.01 2.49; C -2.77 2.22 2.79; Ru -1.35 -3.93 -1.80; Ru 1.34 -3.93 -1.82; C 3.28 -2.04 2.50; C -1.77 3.19 2.83; Ru -4.05 2.34 0.23; C 3.94 0.30 2.55; Ru 4.08 -2.41 0.28; C 3.60 1.67 2.62; Ru 1.34 2.31 -3.95; Ru -1.35 2.31 -3.95; C 0.58 3.79 2.86; Ru 2.70 -0.05 -3.95; Ru -2.72 -0.05 -3.95; Ru 1.36 -2.38 -3.94; C 1.91 3.40 2.80; Ru -1.36 -2.38 -3.95; Ru -5.36 -0.06 0.27; Ru 5.37 -0.04 0.21; C -4.81 0.29 2.50; C -4.11 2.61 2.46; C 4.63 -2.46 2.54; C 5.31 -0.09 2.44; Ru 5.39 -1.61 -1.81; C -5.15 1.65 2.44; Ru 4.04 2.29 -3.93; Ru -4.05 2.29 -3.94; Ru 4.03 -2.37 -3.93; Ru -0.01 -4.71 -3.94; C 0.33 0.14 6.19; C -0.68 -0.83 6.12; Ru 1.34 0.74 -6.07; Ru -1.35 0.74 -6.07; Ru -0.01 -1.60 -6.07; C 5.65 -1.47 2.48; C 1.68 -0.24 6.12; C -0.35 -2.19 6.01; C -0.01 1.51 6.26; C -2.03 -0.44 6.11; C 2.01 -1.60 6.01; C 1.00 -2.58 5.95; C -1.36 1.90 6.19; C -2.37 0.93 6.12; Ru 5.39 -0.04 -3.93; C 2.69 0.73 6.11; C 1.01 2.49 6.19; Ru -0.01 3.07 -6.07; Ru 2.69 -1.60 -6.07; Ru -2.70 -1.60 -6.06; C 2.35 2.10 6.12; C -3.04 -1.41 6.03; C -1.36 -3.16 5.99; Ru -6.76 2.25 0.23; C -1.70 3.26 6.12; C 3.36 -1.99 5.99; C -2.70 -2.77 6.02; Ru 6.77 -2.35 0.25; C -3.72 1.32 6.01; C 0.67 3.85 6.12; C 4.04 0.34 6.03; C -6.52 2.04 2.47; Ru 2.69 3.07 -6.07; Ru 4.04 0.73 -6.07; Ru -4.05 0.74 -6.07; Ru 1.34 -3.94 -6.07; C -0.68 4.24 6.11; C 4.37 -1.02 6.02; C -4.39 -1.02 6.02; C -4.73 0.34 5.99; C -3.04 3.65 6.01; C 6.99 -1.87 2.54; C -4.05 2.68 5.95; Ru 6.74 -2.38 -3.93; Ru -0.01 -0.04 -8.19; Ru 5.39 -1.60 -6.06; Ru 4.04 -3.93 -6.07; C 5.72 -1.41 6.03; C -5.40 3.07 5.91; C -6.07 0.73 6.01; Ru 1.34 2.29 -8.20; Ru -1.35 2.29 -8.20; Ru 2.69 -0.04 -8.21; Ru -2.70 -0.05 -8.20; Ru 1.34 -2.38 -8.20; Ru -1.36 -2.38 -8.20; C -6.41 2.09 5.95; Ru -0.01 1.51 9.29; Ru 4.04 2.29 -8.20; Ru 1.35 -0.83 9.30; Ru -1.36 -0.83 9.30; Ru 4.04 -2.38 -8.20; Ru 2.69 1.51 9.30; Ru -2.72 1.50 9.30; Ru 5.39 -0.04 -8.21; Ru 2.69 -4.71 -8.20; C -7.76 2.48 6.01; Ru -1.36 3.85 9.30; Ru 4.04 -0.83 9.30; Ru -4.06 -0.83 9.30; Ru -2.70 -3.15 9.30; Ru 8.08 -1.60 -6.07; Ru 1.34 0.73 -10.34; Ru -1.36 0.73 -10.34; Ru -0.01 -1.60 -10.33; Ru 2.69 -1.60 -10.34; Ru -4.05 3.84 9.31; Ru -5.41 1.51 9.31; Ru 6.73 -2.38 -8.20; Ru 2.69 3.07 -10.33; Ru -4.05 0.73 -10.33; Ru 4.04 0.73 -10.34; Ru 1.34 -3.94 -10.33; Ru 5.39 -1.60 -10.34; Ru 4.04 -3.93 -10.33; Ru -6.75 3.85 9.31; Ru 6.73 0.73 -10.34; Ru -8.10 1.52 9.30; Ru 9.43 -2.38 -8.20; Ru 6.74 -3.94 -10.33; Ru 8.08 -1.60 -10.33"}, "notes_on_the_results": {"doubts": ["In RPBE+D4, at the interface, the program questioned a state or an energy (dispersion_reference_change)."]}, "run_times": ["r²SCAN+rVV10 stresses of the perfect crystal, for its lattice, in the DFT code (2 atoms): 25 s on 16 vCPUs (AMD EPYC).", "relaxations with the learned potential PET-MAD, which propose the guest's sites, 3 runs (96 to 155 atoms): 174 to 372 s each on 16 vCPUs (AMD EPYC).", "r²SCAN+rVV10 relaxation, 25 runs (96 to 156 atoms): 114 to 5,030 s each on 8 vCPUs (AMD EPYC, AMD EPYC 9755, Intel Xeon).", "r²SCAN+rVV10 single point, with a search for lower electronic states, in the DFT code, 2 runs (96 atoms): 807 to 1,221 s each on 8 vCPUs (AMD EPYC, Intel Xeon).", "rev-vdW-DF2 stresses of the perfect crystal, for its lattice, in the DFT code (2 atoms): 16 s on 16 vCPUs (AMD EPYC).", "rev-vdW-DF2 single point, with a search for lower electronic states, in the DFT code, 2 runs (96 atoms): 487 to 500 s each on 8 vCPUs (AMD EPYC, Intel Xeon).", "RPBE+D4 stresses of the perfect crystal, for its lattice, in the DFT code (2 atoms): 14 s on 16 vCPUs (AMD EPYC).", "RPBE+D4 single point, with a search for lower electronic states, in the DFT code, 2 runs (96 atoms): 320 to 403 s each on 8 vCPUs (AMD EPYC, Intel Xeon).", "r²SCAN+rVV10 single point, with a search for lower electronic states, in the DFT code, 6 runs (155 to 156 atoms): 629 to 1,932 s each on 16 vCPUs (AMD EPYC, Intel Xeon).", "rev-vdW-DF2 single point, with a search for lower electronic states, in the DFT code, 5 runs (155 to 156 atoms): 29 to 45 s each on one H100.", "rev-vdW-DF2 single point, with a search for lower electronic states, in the DFT code (155 atoms): 34 s on one H200.", "RPBE+D4 single point, with a search for lower electronic states, in the DFT code, 5 runs (155 to 156 atoms): 23 to 37 s each on one H100.", "RPBE+D4 single point, with a search for lower electronic states, in the DFT code (155 atoms): 34 s on one H200.", "r²SCAN+rVV10 single point, with a search for lower electronic states, in the DFT code (155 atoms): 67 s on one H200.", "r²SCAN+rVV10 relaxation (156 atoms): 79 s on one H100.", "r²SCAN+rVV10 single point, with a search for lower electronic states, in the DFT code, 3 runs (155 to 156 atoms): 52 to 67 s each on one H100."]}